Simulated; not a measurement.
{"formula": "Sr3CuGe3", "space_group": "C2/m", "property": "plasma frequency and Fermi velocity", "method": {"name": "r²SCAN", "program": "The DFT code and BoltzTraP2 26.3.1", "known_error": "In our tests on 28 metals, its plasma frequencies missed the measured ones by 13% in the median and were mostly too high, most of all in the magnets Fe and FeSn, at 1.7 and 2.6 times the measured."}, "notes": ["BoltzTraP2 interpolated the bands from 3322 irreducible k-points. The sums over the Fermi surface are at 300 K, without spin–orbit coupling. The plasma frequency is Drude's, unscreened. All electrons are taken to have one mean free path λ, which isn't calculated. Correlations that make electrons heavier are left out."], "values": {"plasma_frequency_eV": 2.18, "rms_fermi_velocity_1e5_m_per_s": 3.86, "resistivity_times_mean_free_path_1e-16_ohm_m2": 43.9, "lowest_plasma_frequency_eV": 1.05, "highest_plasma_frequency_eV": 3.17, "resistivity_times_mean_free_path_along_best_axis_1e-16_ohm_m2": 24.1, "resistivity_times_mean_free_path_along_worst_axis_1e-16_ohm_m2": 159}, "structure": {"cell": {"a": 11.479, "b": 4.523, "c": 15.063, "beta": 109.29}, "sites": [["Sr", "4i", 0.0477, 0, 0.2768], ["Sr", "4i", 0.1715, 0, 0.5785], ["Sr", "4i", 0.3093, 0, 0.8965], ["Cu", "4i", 0.4168, 0, 0.1287], ["Ge", "4i", 0.0526, 0, 0.94], ["Ge", "4i", 0.3426, 0, 0.2715], ["Ge", "4i", 0.4652, 0, 0.5745]], "relaxed_in": "r²SCAN", "starting_structure": "a calculated one from the Alexandria database"}, "ground_state": {"method": "r²SCAN", "program": "dft", "energy_above_hull_meV_per_atom": 18, "magnetic_order": "none"}, "notes_on_the_results": {"notes": ["The plasma frequency is 3.17 eV along b, 1.75 at 9° from a and 1.05 at 9° from the normal to the ab plane, with a root mean square of 2.18. On their own k-mesh, these sums have 0.32 states per eV and atom at the Fermi level.", "The resistivity times λ is 24.1 × 10⁻¹⁶ Ω m² along b, 48.8 at 5° from a and 159 at 5° from the normal to the ab plane, with a harmonic mean of 43.9."]}, "run_times": {"this_property": ["r²SCAN single point with band energies, 11 runs (14 atoms, 144 k-points): from 15 s (bands at 64 k-points) to 75 s (bands at 1,101 k-points) on 16 vCPUs (AMD EPYC), summing to 9.3 min.", "BoltzTraP2, band interpolation and Boltzmann transport, 4 runs (14 atoms, 5 bands): from 2 s (64 irreducible k-points) to 7 s (1,101 irreducible k-points) on 4 vCPUs (AMD EPYC), summing to 15 s.", "BoltzTraP2, band interpolation and Boltzmann transport (14 atoms, 5 bands, 3,322 irreducible k-points): 27 s on 32 vCPUs (AMD EPYC).", "Together these used 2.7 vCPU-hours."]}}